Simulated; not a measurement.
{"formula": "Fe2SnP", "space_group": "Pmmn", "property": "magnetocrystalline anisotropy and orbital moments", "method": {"name": "r²SCAN with spin–orbit coupling, in the projected form, by second variation, summed by tetrahedra, without the spins' canting", "program": "dft", "known_error": "On 20 ferromagnetic metals in our tests, given their measured structures and orders, it had the measured easy direction for 16 and the anisotropy constant within a factor of two for 10, but another order can reverse its sign. r²SCAN has no unique form for spins that can tilt. On 60 random magnets with small cells, in the DFT code but with smearing, older PAW data and coarser k-meshes, the spin–orbit part in its multicollinear form, which we trust less, differed from the projected form's by a median of 21%, and had the other sign for 6."}, "notes": ["The anisotropy is for 0 K, and includes the dipolar energy. We haven't tested the orbital moments against measurements.", "The remaining notes are on the crystal's structure and ground state.", "r²SCAN puts the magnetic metals Cr, Fe and Co too low in energy beside many of their compounds, so one that has been made can seem unstable, most of all where that element is among its competing phases. r²SCAN puts grey tin, the reference for Sn, about 0.1 eV per atom too far below white tin, the metal (against the real difference in Mehl et al., arXiv:2010.07168). So a metal's formation energy can be about 0.1 eV too high for each Sn atom, as our fit to measured intermetallics also finds, with a wide scatter. That changes its energy above the hull only where elemental Sn is a competing phase.", "r²SCAN can give a metal moments that are too large, or that the real one lacks, and can choose the wrong order."], "structure": {"origin_choice": 2, "cell": {"a": 3.362, "b": 5.613, "c": 6.331}, "sites": [["Fe", "4e", 0.25, 0.0081, 0.1849], ["Sn", "2a", 0.25, 0.25, 0.5634], ["P", "2b", 0.25, 0.75, 0.9183]], "relaxed_in": "r²SCAN", "starting_structure": "a guess, made by putting other elements into another crystal's structure, and relaxing or resizing it with learned potentials"}, "values": {"anisotropy_constant_MJ_per_m3": 0.84, "anisotropy_energy_meV_per_magnetic_atom": 0.16, "easy_axis": "a", "hard_axis": "b", "direction_is_clear_of_the_k_point_error": true, "orbital_moments_μB": {"spins along a": {"Fe": 0.049}, "spins along c": {"Fe": 0.045}}}, "ground_state": {"method": "r²SCAN", "program": "dft", "energy_above_hull_meV_per_atom": 79, "magnetic_order": "antiferromagnetic"}, "notes_on_the_results": {"notes": ["In the calculated order, spins are opposed in all of the Fe–Fe pairs at 2.72 Å and in 1/3 at 2.89 Å. The real crystal's pattern can be another.", "Spin–orbit coupling is added to the collinear state by second variation. In r²SCAN the spin moments within atomic spheres are Fe ±2.07 μB.", "The easiest direction is a. Spins along c cost 0.156 meV per magnetic atom more, and along b, the hardest, 0.444. The barrier between the first two is K = 0.84 MJ/m³, to within about 0.02 from the k-points and how they are summed.", "In meV per magnetic atom, the energy along c less that along a is made of +0.148 from spin–orbit coupling in second variation with smearing, +0.002 from removing the smearing and +0.006 from the dipolar fields between the atoms (without a sample's shape). Half the change in each element's spin–orbit energy is Fe +0.029, Sn +0.114, P +0.002. That splits what two elements cause together equally between them, and would add up to the first part if second order were exact.", "Orbital moments are means over a site's atoms, projected on orthogonalised (Löwdin) atomic orbitals, in second variation, and positive where parallel to the atom's spin.", "The dipolar part is summed over the spin density of the run without spin–orbit coupling. It leaves out each atom's field on itself, taking an atom to be all the points that lie nearest to it. With touching spheres as the atoms, it would be +0.008 meV per magnetic atom, in place of +0.006.", "In its projected form, r²SCAN sees the spin density only along the direction that is being tested, so a tilt of the spins away from that direction has no exchange field. Symmetry lets the spins cant when they lie along some of these directions. The projected form leaves out the energy of that canting, which can exceed the whole anisotropy, and reverse its sign.", "The finest k-mesh has 1,848 points. The directions' energies are summed on it by tetrahedra, which have no smearing but converge more slowly with the k-mesh. The density, the spin and orbital moments and the elements' shares have a Gaussian smearing of 0.1 eV. The PAW data and the cutoff, of 561 eV, are the defaults of the DFT code."]}, "run_times": {"this_property": ["r²SCAN single point (16 atoms, 231 k-points, spin-polarised): 27 s on 8 vCPUs (Intel Xeon).", "NumPy and SciPy, dipolar sum over the spin density: 5 s on 8 vCPUs (Intel Xeon).", "r²SCAN single point with force-theorem magnetic anisotropy, continued from the converged state (16 atoms, 231 k-points, 1,848-point k-mesh for the non-self-consistent bands, spin-polarised): 8.3 min on 8 vCPUs (Intel Xeon).", "Together these used 71 vCPU-minutes."]}}